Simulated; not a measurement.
{"material": "amorphous SiO₂/largely crystalline HfO₂ with an oxide layer of 75% Ga and 25% Nd", "family": "dipole layers between amorphous silica and largely crystalline hafnia", "design": {"dopant": "Ga", "codopant": "Nd", "share": 25}, "added_cations_1e14_per_cm2": {"Ga": 5.44, "Nd": 1.81}, "method": "Learned potentials made this structure. NEP89 quenched the two films, and PET-MAD relaxed them, and then, with every mass set to 25 u, melted the middle of the stack at 5000 K, held it at 3200 K for 4.5 ps, cooled it to 1400 K in 9 ps and then to 100 K, and relaxed it. r²SCAN in our DFT code at 500 eV (PAW, Γ point, dipole correction) then relaxed it for up to 12 steps, towards 0.12 eV/Å. Atoms tagged 0 stayed where the potentials put them, and those tagged 2 moved as one body. The undoped stacks' and crystalline oxides' values were calculated beforehand in our DFT code, with the same PAW files. A threshold shift is the vacuum step of a blank, which is the same stack with a layer of HfO₂, less this stack's. The learned potential is poor for open 4f shells, so it melted La in place of Nd, and only the DFT relaxation tells the two apart. There Nd is trivalent, with its 4f electrons held in the core, so their levels are left out of the gap.", "check_against_measurements": "This method missed its check: for six elements, differences between mean shifts were 0.32 V off, where 0.25 was allowed and predicting no change gives 0.44. That supports a large change's direction, and not its size. The other quantities are unchecked. No measured shift was compared for Ga. No measured shift was compared for Nd.", "limits": "There is no silicon channel, gate metal or fixed charge, and the layer was put at the interface by hand. The potentials have no explicit long-range electrostatics. PET-MAD's energies favour large dipoles more than r²SCAN's do, so it probably exaggerates differences between layers. The slab's free faces can set its gap. The melt's height is fixed by an assumed volume for each oxide, which the added thickness mostly repeats.", "note": "This is one small glass. Its step scatters from glass to glass by 0.6 to 1.2 V, depending on the layer, so only the mean of many is a prediction. A state's shares are as our DFT code divides it among the atoms, and another division would give other shares.", "caution": "Some of these results are doubtful; see the notes after them.", "zero_of_the_shifts": "The blank only adds HfO₂ to HfO₂, which should shift nothing, yet its vacuum step lies 0.26 ± 0.05 V from that of the stack with no layer, for an unknown cause. So the zero of these shifts is unsure by about that much, and those from the blank were mostly more negative than the measured ones. This layer's mean shift is negative from the blank and positive from the stack with no layer, so the calculation doesn't show which way it moves a threshold.", "threshold_shift_of_all_cells_V": {"mean": -0.177, "standard_error": 0.075, "cells": 128, "mean_from_the_stack_with_no_layer": 0.088}, "r2SCAN": {"vacuum_step_hafnia_less_silica_eV": -2.037, "slab_gap_eV": 3.849, "highest_filled_state_shares": {"O": 0.95, "Si": 0.0, "Hf": 0.04, "Ga": 0.01, "Nd": 0.0}, "lowest_empty_state_shares": {"O": 0.43, "Si": 0.0, "Hf": 0.57, "Ga": 0.0, "Nd": 0.0}, "threshold_shift_V": 0.947, "largest_force_left_eV_per_angstrom": 0.745, "dopants": {"Ga": {"effective_coordination_number": 4.24, "oxygen_bond_angstrom": 1.877, "share_of_its_oxygens_on_Si": 0.22, "share_of_its_oxygens_on_Hf": 0.67}, "Nd": {"effective_coordination_number": 4.43, "oxygen_bond_angstrom": 2.339, "share_of_its_oxygens_on_Si": 0.5, "share_of_its_oxygens_on_Hf": 0.38}}, "Si_O_Si_bridges": 43, "oxygens_on_one_Si": 10, "O_O_bonds": 0}, "structure_from_the_learned_potentials": {"cell_angstrom": [10.5, 10.5, 29.0], "elements": "O O O Si O O Si Si O O O O O O Si O O Si Si O O O Si O O Si Si Si Si O O O Si Si O O O O O O O O O Si O Si O O O O O O Si Si Si O Si O Si O Si O O Si O Si Si O O O O O O O Hf Hf O O O Hf O O O Hf O Hf Hf O O O O Hf O Hf O O Hf O Hf O Hf O O Hf O Hf O O O O O O Hf O O O O Hf Hf Hf O O O O O Hf O Hf O O O Hf Hf Hf O O Hf O Hf O O O O O O O Ga O Ga Nd Ga O O Ga O O O O O Nd O Ga Ga O", "tags": "01010100010011000111100111110000001010000111001100110011100000001111001121211112211112222111111121111222212212222111221122211112121121122122112111111111111111111111", "positions_angstrom": [[1.491, 1.993, 8.856], [3.008, 3.427, 10.694], [9.067, 2.102, 5.351], [3.841, 6.153, 13.617], [9.126, 8.83, 7.508], [1.218, 5.737, 11.784], [10.117, 4.784, 8.232], [3.852, 3.66, 6.52], [1.049, 8.034, 7.575], [4.276, 9.095, 10.292], [8.272, 7.332, 5.508], [5.706, 0.946, 8.078], [7.566, 1.822, 10.104], [0.382, 10.16, 8.774], [5.2, 6.271, 7.134], [8.322, 10.027, 5.313], [3.523, 3.583, 8.08], [0.796, 0.796, 9.809], [3.987, 3.596, 12.013], [4.172, 0.254, 12.186], [9.001, 9.4, 11.645], [2.605, 4.09, 5.607], [10.39, 8.672, 8.511], [1.946, 0.139, 10.776], [9.292, 6.656, 11.84], [8.425, 0.307, 10.893], [8.293, 0.421, 13.866], [10.195, 5.326, 11.371], [1.323, 4.971, 5.982], [8.034, 4.657, 5.704], [4.728, 7.453, 6.128], [4.507, 6.543, 8.582], [7.152, 0.854, 8.829], [3.943, 8.838, 6.424], [2.575, 7.257, 10.161], [4.949, 4.838, 6.43], [10.053, 4.82, 9.839], [9.481, 3.463, 7.528], [6.614, 1.457, 5.632], [8.233, 0.871, 7.61], [0.058, 4.29, 5.242], [7.557, 10.018, 9.709], [5.52, 3.205, 11.75], [3.778, 7.898, 9.267], [1.112, 4.947, 7.61], [1.286, 8.006, 5.962], [9.921, 1.082, 10.654], [3.886, 1.27, 9.662], [4.82, 10.1, 5.997], [6.773, 6.34, 7.395], [9.632, 4.246, 12.392], [10.06, 7.798, 9.784], [9.26, 3.594, 5.911], [5.319, 1.043, 6.487], [2.995, 2.598, 9.291], [4.02, 5.174, 12.354], [3.6, 0.042, 10.707], [9.29, 6.03, 7.593], [9.034, 8.709, 5.884], [0.013, 8.662, 5.234], [8.076, 6.075, 6.511], [2.578, 8.879, 5.574], [1.52, 6.485, 5.485], [8.101, 0.973, 5.987], [3.058, 7.397, 12.893], [2.011, 7.181, 11.68], [9.864, 8.117, 11.36], [2.909, 5.498, 14.766], [3.565, 8.89, 8.003], [4.25, 2.17, 6.091], [1.963, 0.601, 14.605], [7.648, 0.718, 12.373], [6.891, 5.395, 23.059], [3.807, 4.865, 17.533], [4.179, 5.632, 23.159], [5.809, 8.923, 18.503], [7.316, 1.368, 14.911], [4.149, 10.09, 18.127], [0.847, 8.277, 11.992], [4.296, 1.729, 23.199], [8.203, 0.28, 23.201], [9.518, 8.857, 17.257], [7.612, 4.055, 20.089], [9.444, 9.038, 19.216], [0.307, 3.043, 18.906], [6.961, 7.322, 22.373], [1.397, 3.588, 21.59], [5.258, 7.345, 23.592], [10.477, 3.512, 23.178], [10.096, 1.618, 16.467], [6.872, 10.144, 17.09], [0.893, 1.133, 18.307], [0.849, 9.77, 19.692], [4.523, 1.452, 19.248], [8.196, 1.518, 20.871], [6.346, 5.532, 18.158], [9.554, 9.102, 22.994], [9.221, 4.743, 18.269], [3.947, 5.503, 19.351], [5.046, 3.476, 19.532], [2.675, 8.928, 19.091], [8.02, 8.08, 23.766], [8.306, 6.205, 21.228], [9.169, 5.132, 22.753], [5.686, 1.979, 21.766], [7.947, 8.604, 16.186], [2.71, 2.138, 22.117], [4.89, 5.419, 21.344], [3.256, 9.426, 20.981], [2.325, 5.044, 22.596], [2.974, 0.021, 23.358], [8.478, 9.036, 21.284], [6.381, 3.9, 21.611], [8.509, 3.853, 14.833], [4.335, 7.567, 18.984], [2.325, 2.112, 16.957], [10.252, 6.792, 23.239], [4.169, 8.959, 22.828], [0.6, 5.263, 18.874], [6.206, 6.01, 15.915], [4.626, 3.679, 23.673], [5.487, 0.04, 23.319], [8.014, 3.319, 22.657], [2.569, 1.127, 19.649], [6.01, 7.874, 16.736], [8.061, 5.988, 19.222], [2.318, 4.395, 19.892], [9.381, 1.824, 22.536], [5.085, 1.952, 17.405], [0.202, 0.374, 23.146], [9.982, 7.02, 19.231], [8.824, 2.588, 19.197], [6.823, 0.139, 21.693], [2.503, 4.118, 16.129], [6.03, 0.223, 19.73], [2.872, 7.372, 23.054], [1.683, 0.242, 21.625], [2.062, 6.912, 19.824], [1.289, 6.85, 21.847], [5.794, 8.793, 21.426], [0.342, 1.839, 21.115], [0.079, 5.144, 21.126], [0.831, 8.818, 21.962], [9.447, 0.652, 18.808], [1.156, 5.294, 16.983], [5.251, 6.559, 14.276], [2.903, 0.424, 16.283], [3.405, 2.828, 13.34], [8.514, 2.499, 16.014], [10.066, 5.329, 14.627], [5.941, 0.89, 16.147], [7.591, 2.644, 17.613], [1.802, 9.926, 17.372], [0.54, 1.738, 14.853], [7.566, 8.03, 18.991], [0.957, 3.521, 14.878], [9.648, 1.262, 13.769], [8.091, 6.627, 15.642], [4.43, 0.434, 15.204], [7.575, 3.111, 12.358], [8.248, 9.436, 14.431], [3.496, 1.04, 13.616], [5.889, 3.685, 17.705], [5.844, 4.083, 15.902]]}, "structure_after_r2SCAN": {"cell_angstrom": [10.5, 10.5, 29.0], "elements": "O O O Si O O Si Si O O O O O O Si O O Si Si O O O Si O O Si Si Si Si O O O Si Si O O O O O O O O O Si O Si O O O O O O Si Si Si O Si O Si O Si O O Si O Si Si O O O O O O O Hf Hf O O O Hf O O O Hf O Hf Hf O O O O Hf O Hf O O Hf O Hf O Hf O O Hf O Hf O O O O O O Hf O O O O Hf Hf Hf O O O O O Hf O Hf O O O Hf Hf Hf O O Hf O Hf O O O O O O O Ga O Ga Nd Ga O O Ga O O O O O Nd O Ga Ga O", "tags": "01010100010011000111100111110000001010000111001100110011100000001111001121211112211112222111111121111222212212222111221122211112121121122122112111111111111111111111", "positions_angstrom": [[1.491, 1.993, 8.856], [3.014, 3.234, 10.748], [9.067, 2.102, 5.351], [3.87, 6.114, 13.476], [9.126, 8.83, 7.508], [1.231, 5.716, 11.764], [10.117, 4.784, 8.232], [3.852, 3.66, 6.52], [1.049, 8.034, 7.575], [4.252, 9.067, 10.3], [8.272, 7.332, 5.508], [5.706, 0.946, 8.078], [7.566, 1.888, 10.014], [0.35, 10.165, 8.791], [5.2, 6.271, 7.134], [8.322, 10.027, 5.313], [3.523, 3.583, 8.08], [0.791, 0.811, 9.799], [3.951, 3.515, 12.069], [4.184, 0.406, 12.058], [9.084, 9.407, 11.601], [2.605, 4.09, 5.607], [10.39, 8.672, 8.511], [1.933, 0.145, 10.769], [9.312, 6.67, 11.852], [8.475, 0.254, 10.844], [8.135, 0.42, 13.717], [10.194, 5.329, 11.398], [1.323, 4.971, 5.982], [8.034, 4.657, 5.704], [4.728, 7.453, 6.128], [4.507, 6.543, 8.582], [7.152, 0.854, 8.829], [3.943, 8.838, 6.424], [2.546, 7.239, 10.108], [4.949, 4.838, 6.43], [10.024, 4.808, 9.856], [9.481, 3.463, 7.528], [6.614, 1.457, 5.632], [8.233, 0.871, 7.61], [0.058, 4.29, 5.242], [7.557, 10.022, 9.691], [5.49, 3.145, 11.86], [3.764, 7.884, 9.253], [1.112, 4.947, 7.61], [1.286, 8.006, 5.962], [9.905, 1.128, 10.629], [3.849, 1.186, 9.505], [4.82, 10.1, 5.997], [6.773, 6.34, 7.395], [9.614, 4.258, 12.426], [10.09, 7.773, 9.773], [9.26, 3.594, 5.911], [5.319, 1.043, 6.487], [3.0, 2.561, 9.262], [3.892, 5.117, 12.231], [3.584, 0.035, 10.625], [9.29, 6.03, 7.593], [9.034, 8.709, 5.884], [0.013, 8.662, 5.234], [8.076, 6.075, 6.511], [2.578, 8.879, 5.574], [1.52, 6.485, 5.485], [8.101, 0.973, 5.987], [3.153, 7.407, 12.788], [2.033, 7.147, 11.642], [9.912, 8.097, 11.346], [2.888, 5.558, 14.65], [3.565, 8.89, 8.003], [4.25, 2.17, 6.091], [1.74, 0.43, 14.32], [7.564, 0.68, 12.206], [6.628, 5.077, 22.76], [3.578, 4.446, 17.44], [3.916, 5.314, 22.86], [5.602, 8.542, 18.098], [7.066, 1.256, 14.727], [3.929, 9.766, 17.858], [0.892, 8.258, 11.979], [4.032, 1.412, 22.9], [7.94, -0.037, 22.902], [9.277, 8.591, 17.01], [7.426, 3.765, 19.805], [9.215, 8.712, 18.963], [0.012, 2.772, 18.705], [6.697, 7.005, 22.074], [1.134, 3.27, 21.291], [4.994, 7.027, 23.293], [10.214, 3.194, 22.88], [9.828, 1.585, 16.286], [6.605, 9.848, 16.764], [0.671, 0.89, 18.048], [0.622, 9.471, 19.411], [4.318, 1.123, 19.014], [7.933, 1.207, 20.568], [6.275, 5.176, 17.71], [9.29, 8.785, 22.696], [9.004, 4.472, 17.81], [3.623, 5.258, 19.175], [4.877, 3.15, 19.343], [2.445, 8.628, 18.79], [7.756, 7.763, 23.467], [8.043, 5.887, 20.929], [8.906, 4.814, 22.454], [5.423, 1.661, 21.467], [7.8, 8.391, 15.825], [2.446, 1.821, 21.818], [4.626, 5.101, 21.046], [3.011, 9.133, 20.679], [2.062, 4.727, 22.297], [2.711, -0.297, 23.06], [8.215, 8.718, 20.985], [6.118, 3.583, 21.312], [8.073, 3.894, 14.845], [4.094, 7.239, 18.618], [2.03, 1.798, 16.632], [9.989, 6.474, 22.94], [3.905, 8.641, 22.53], [0.384, 4.898, 18.485], [6.342, 5.565, 15.553], [4.363, 3.362, 23.375], [5.224, -0.278, 23.02], [7.751, 3.001, 22.358], [2.336, 0.848, 19.354], [6.013, 7.474, 16.406], [7.872, 5.671, 18.902], [2.037, 4.085, 19.624], [9.117, 1.506, 22.237], [4.764, 1.691, 17.164], [-0.062, 0.057, 22.847], [9.772, 6.691, 18.912], [8.521, 2.246, 18.866], [6.56, -0.179, 21.394], [2.704, 3.881, 15.659], [5.822, -0.109, 19.424], [2.609, 7.055, 22.756], [1.419, -0.075, 21.326], [1.858, 6.61, 19.558], [1.026, 6.532, 21.548], [5.53, 8.476, 21.127], [0.084, 1.505, 20.82], [-0.187, 4.836, 20.836], [0.568, 8.501, 21.663], [9.216, 0.345, 18.514], [1.07, 4.98, 16.649], [5.343, 6.345, 14.028], [2.672, 0.113, 16.02], [3.373, 2.838, 13.481], [8.218, 2.391, 15.822], [10.024, 5.153, 14.686], [5.719, 0.692, 15.938], [7.206, 2.374, 17.358], [1.549, 9.635, 17.092], [0.423, 1.656, 14.764], [7.309, 7.698, 18.795], [0.976, 3.376, 14.61], [9.407, 1.406, 13.684], [8.167, 6.508, 15.23], [4.222, 0.178, 14.988], [7.631, 3.038, 12.08], [8.262, 9.43, 14.228], [3.336, 0.977, 13.489], [5.457, 3.477, 17.443], [5.219, 3.89, 15.59]]}, "notes_on_the_results": {"known_limit": "Where our DFT code holds a lanthanide's 4f shell in the core, it uses pslibrary's PAW files with an added f projector. That projector was set by agreement with VASP, so a repeat in VASP isn't wholly independent. "}, "run_times": ["melt and quench of 2 cells with the learned potential PET-MAD, 64 runs (164 atoms): 2,640 to 5,559 s each on 4 vCPUs (AMD EPYC, Intel Xeon).", "r²SCAN relaxation in our DFT code, 128 runs (164 atoms): 117 to 1,167 s each on 16 vCPUs (AMD EPYC, Intel Xeon).", "HSE06 single point in our DFT code, 4 runs (164 atoms): 481 to 775 s each on 16 vCPUs (AMD EPYC, Intel Xeon)."]}